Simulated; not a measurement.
{"material": "GaN with Y on 8.33% of the cation sites, stress-free", "wanted": "its permittivity, stiffness and piezoelectric constants", "series": ["GaN with 4 X on cation sites, in a cell of 48 formula units, stress-free: the element X changes", "Wurtzites with 4 Y on cation sites, in a cell of 48 formula units, stress-free: the host changes", "GaN with n Y on cation sites, in a cell of 48 formula units, stress-free: the number n changes"], "method": "Plane-wave PAW DFT in our DFT code, at 0 K, in a neutral periodic cell of 48 formula units, Ga44Y4N48, with a smooth cutoff centred at 570 eV (510 in HSE06). Structures were searched with the learned potential PET-MAD, and relaxed on the forces of r²SCAN+rVV10. The cations are in one fixed quasi-random arrangement. The cell's a and c are relaxed, and it keeps its hexagonal shape. Values in r²SCAN, PBEsol, LDA and HSE06 are each relaxed again in that functional, on its own lattice. Gaps are between the last filled and the first empty level on four k-points that include Γ, after a search for lower electronic states. Optical permittivities and Born charges are by perturbation theory, on k-points that our DFT code refines. The ions' harmonic response, the stiffness and the Berry phases are by finite differences on a shifted 2×2×2 k-mesh, and in HSE06 on those four points.", "definitions": "Permittivities are relative and at fixed strain, stiffnesses are at fixed field, and piezoelectric constants are the proper ones. All are those of one domain, with no part from moving walls, hopping defects or a change of phase. Axis 3 is c, from a cation to the anion that it bonds along c, and the tensors are averaged about it. d33f = e33/C33 and e31f = e31 − e33·C13/C33 are a clamped film's, kt² = e33²/(e33² + ε₀·ε33·C33), and the sound speed is the longitudinal one at open circuit. The effective polar frequency is that at which one vibration with all the Born charges' strength would give the ions' part of the permittivity. The shifts are means along axis 3, for a field or a strain along it, and linearity is tested only there. Coordinations are Hoppe's effective ones.", "known_errors": ["Mean errors of r²SCAN+rVV10 against measurements at room temperature, with marks that were set beforehand: undoped wurtzites' stiffness, 5% on 15 values (mark 10%); undoped wurtzites' piezoelectric constants, 17% on 6 values (mark 20%); undoped wurtzites' static permittivity, 8% on 5 values (mark 15%); d33 in wurtzite alloys other than AlScN, 57% on 4 values (mark 30%), which misses; their gain in d33, 37% on 6 changes with doping (mark 50%); wurtzites' optical permittivity, 12% on 11 values (mark 10%) and 37% on 5 changes with doping (mark 50%), which misses.", "For GaN alone, the sizes were off by these amounts: static permittivity +0 to +1% (2 values); stiffness −2 to +5% (5 values); optical permittivity +1% (1 value).", "Most alloys' measured values are films' or resonators', and laboratories differ by up to about half, so that error may not all be the method's. Strained films, GaN's piezoelectric constants and hosts other than AlN, GaN and ZnO weren't checked against measurements.", "Against denser k-meshes, in three alloys, the semilocal permittivities, stiffnesses and e33 moved by 0.2% at most, and the shears' e by under 2%.", "In 8 polar cells VASP, along our DFT code's patterns of shifts, differed on average by 12.6% in the ions' part of ε33, 1.2% in e33 and 0.3% in C33.", "In 12 nitride alloys, the standard deviation between two or three quasi-random arrangements was 0 to 8% in e33, 1 to 12% in d33f and 0 to 5% in ε33."], "phases": {"wurtzite": {"static_permittivity_33": {"r²SCAN+rVV10": 11.57, "r²SCAN": 11.67, "PBEsol": 12.26, "LDA": 11.78, "HSE06": 11.28}, "static_permittivity_11": {"r²SCAN+rVV10": 10.12, "r²SCAN": 10.19, "PBEsol": 10.69, "LDA": 10.31, "HSE06": 9.79}, "optical_permittivity_33": {"r²SCAN+rVV10": 5.73, "r²SCAN": 5.72, "PBEsol": 6.24, "LDA": 6.05, "HSE06": 5.37}, "optical_permittivity_11": {"r²SCAN+rVV10": 5.59, "r²SCAN": 5.58, "PBEsol": 6.08, "LDA": 5.9, "HSE06": 5.24}, "e33_C_per_m2": {"r²SCAN+rVV10": 1.13, "r²SCAN": 1.06, "PBEsol": 1.1, "LDA": 1.18, "HSE06": 1.11}, "e31_C_per_m2": {"r²SCAN+rVV10": -0.52, "r²SCAN": -0.48, "PBEsol": -0.5, "LDA": -0.54, "HSE06": -0.49}, "e15_C_per_m2": {"r²SCAN+rVV10": -0.32, "r²SCAN": -0.29, "PBEsol": -0.3, "LDA": -0.33, "HSE06": -0.3}, "d33_pm_per_V": {"r²SCAN+rVV10": 4.9, "r²SCAN": 4.6, "PBEsol": 5.1, "LDA": 5.2, "HSE06": 4.7}, "d31_pm_per_V": {"r²SCAN+rVV10": -2.3, "r²SCAN": -2.1, "PBEsol": -2.4, "LDA": -2.4, "HSE06": -2.2}, "d15_pm_per_V": {"r²SCAN+rVV10": -3.8, "r²SCAN": -3.4, "PBEsol": -3.7, "LDA": -3.9, "HSE06": -3.4}, "d33f_pm_per_V": {"r²SCAN+rVV10": 3.39, "r²SCAN": 3.22, "PBEsol": 3.52, "LDA": 3.52, "HSE06": 3.33}, "e31f_C_per_m2": {"r²SCAN+rVV10": -0.89, "r²SCAN": -0.82, "PBEsol": -0.87, "LDA": -0.94, "HSE06": -0.85}, "thickness_coupling_kt2_percent": {"r²SCAN+rVV10": 3.6, "r²SCAN": 3.2, "PBEsol": 3.5, "LDA": 3.8, "HSE06": 3.6}, "C33_GPa": {"r²SCAN+rVV10": 333, "r²SCAN": 329, "PBEsol": 313, "LDA": 334, "HSE06": 332}, "C11_GPa": {"r²SCAN+rVV10": 322, "r²SCAN": 319, "PBEsol": 305, "LDA": 324, "HSE06": 326}, "C12_GPa": {"r²SCAN+rVV10": 137, "r²SCAN": 132, "PBEsol": 129, "LDA": 139, "HSE06": 133}, "C13_GPa": {"r²SCAN+rVV10": 109, "r²SCAN": 106, "PBEsol": 104, "LDA": 113, "HSE06": 107}, "C44_GPa": {"r²SCAN+rVV10": 86, "r²SCAN": 87, "PBEsol": 81, "LDA": 85, "HSE06": 90}, "sound_speed_along_c_km_per_s": {"r²SCAN+rVV10": 7.57, "r²SCAN": 7.55, "PBEsol": 7.36, "LDA": 7.52, "HSE06": 7.58}, "gap_eV": {"r²SCAN+rVV10": 2.35, "r²SCAN": 2.34, "PBEsol": 1.9, "LDA": 2.13, "HSE06": 3.17}, "lattice_constants_A": {"r²SCAN+rVV10": [3.232, 5.21], "r²SCAN": [3.239, 5.222], "PBEsol": [3.236, 5.218], "LDA": [3.206, 5.173], "HSE06": [3.239, 5.214]}, "what_explains_them_in_r²SCAN+rVV10": {"c_over_a": 1.612, "mean_u": 0.3795, "least_and_most_buckling_of_a_column_A": [0.48, 0.68], "volume_per_cation_site_A3": 23.56, "density_g_per_cm3": 6.014, "by_element": {"Ga": {"coordination": 4.0, "bond_A": 1.952, "bader_charge_e": 1.65, "born_charge_11_33_e": [2.65, 2.78], "shift_against_N_pm_per_MV_per_cm": 0.24, "shift_against_N_pm_per_percent_of_strain": 0.78}, "Y": {"coordination": 4.0, "bond_A": 2.2, "bader_charge_e": 2.0, "born_charge_11_33_e": [3.21, 3.47], "shift_against_N_pm_per_MV_per_cm": 0.49, "shift_against_N_pm_per_percent_of_strain": 3.38}, "N": {"coordination": 3.9, "bond_A": 1.961, "bader_charge_e": -1.68, "born_charge_11_33_e": [-2.7, -2.83]}}, "largest_shear_stress_that_the_held_shape_leaves_GPa": 0.4, "effective_polar_frequency_11_33_per_cm": [536, 495], "ions'_part_of_the_permittivity_33": {"linear": 5.85, "between fields of ±1 MV/cm": 5.85}, "with_the_ions_clamped": {"e33_C_per_m2": -0.87, "C33_GPa": 424}, "ions'_part_of_e33_C_per_m2": {"linear": 1.99, "between strains of ±0.5%": 1.99}}}}, "changes": {"from": "GaN, stress-free", "the wurtzite phase's static permittivity along c": {"r²SCAN+rVV10": 1.03, "r²SCAN": 1.04, "PBEsol": 1.07, "LDA": 1.08, "HSE06": 1.0, "methods_agree_on_the_sign": "yes"}, "the wurtzite phase's e33, in C/m²": {"r²SCAN+rVV10": 0.34, "r²SCAN": 0.33, "PBEsol": 0.35, "LDA": 0.37, "HSE06": 0.34, "methods_agree_on_the_sign": "yes"}, "the wurtzite phase's d33 with its plane clamped, in pm/V": {"r²SCAN+rVV10": 1.43, "r²SCAN": 1.4, "PBEsol": 1.56, "LDA": 1.54, "HSE06": 1.41, "methods_agree_on_the_sign": "yes"}, "the wurtzite phase's thickness coupling kt², in %": {"r²SCAN+rVV10": 2.0, "r²SCAN": 1.8, "PBEsol": 2.0, "LDA": 2.1, "HSE06": 2.0, "methods_agree_on_the_sign": "yes"}, "the wurtzite phase's C33, in GPa": {"r²SCAN+rVV10": -71, "r²SCAN": -70, "PBEsol": -69, "LDA": -75, "HSE06": -69, "methods_agree_on_the_sign": "yes"}}, "r²SCAN+rVV10_structure_of_the_wurtzite_phase": {"cell_A": [[9.695, 0.0, 0.0], [0.0, 11.195, 0.0], [0.0, 0.0, 10.421]], "fractional_positions": {"Ga": "0.9991 0.0022 0.0002; 0.1650 0.2505 0.9986; 0.0016 0.1669 0.2510; 0.1574 0.4147 0.2468; 0.9939 0.9996 0.5008; 0.1599 0.2517 0.5008; 0.9998 0.1673 0.7497; 0.1634 0.4187 0.7535; 0.9982 0.5007 0.9999; 0.1643 0.7495 0.0000; 0.0026 0.6674 0.2507; 0.1593 0.9155 0.2461; 0.9931 0.4981 0.5015; 0.1583 0.7539 0.5008; 0.0005 0.6653 0.7498; 0.1625 0.9161 0.7562; 0.3321 0.0003 0.0031; 0.5004 0.2470 0.0051; 0.3294 0.1723 0.2474; 0.5068 0.4076 0.2501; 0.5067 0.2445 0.4960; 0.3307 0.1604 0.7537; 0.3312 0.5017 0.0104; 0.4955 0.7528 0.9947; 0.3287 0.6790 0.2482; 0.5019 0.9204 0.2454; 0.5063 0.7537 0.5064; 0.3275 0.6701 0.7519; 0.5008 0.9171 0.7548; 0.6686 0.0005 0.9996; 0.8340 0.2488 0.0002; 0.6702 0.1637 0.2499; 0.8364 0.4102 0.2510; 0.6748 0.9974 0.4998; 0.8336 0.2486 0.4999; 0.6690 0.1591 0.7491; 0.8389 0.4156 0.7516; 0.6688 0.4955 0.0018; 0.8392 0.7535 0.9973; 0.8389 0.9209 0.2500; 0.6778 0.4992 0.5041; 0.8352 0.7504 0.5051; 0.6721 0.6700 0.7527; 0.8362 0.9174 0.7509", "Y": "0.3334 0.9993 0.4920; 0.5000 0.4117 0.7486; 0.3289 0.5041 0.4779; 0.6664 0.6691 0.2448", "N": "0.0005 0.0050 0.1866; 0.1639 0.2514 0.1851; 0.9982 0.1638 0.4398; 0.1402 0.4079 0.4307; 0.0003 0.0018 0.6898; 0.1674 0.2507 0.6910; 0.9999 0.1672 0.9374; 0.1663 0.4179 0.9434; 0.9961 0.5018 0.1871; 0.1629 0.7503 0.1861; 0.9978 0.6631 0.4401; 0.1430 0.9110 0.4307; 0.0002 0.4993 0.6899; 0.1627 0.7532 0.6898; 0.0006 0.6655 0.9369; 0.1647 0.9166 0.9442; 0.3298 0.0031 0.1960; 0.5014 0.2433 0.1910; 0.3307 0.1888 0.4316; 0.5236 0.4079 0.4405; 0.3298 0.9946 0.7048; 0.4996 0.2244 0.6812; 0.3326 0.1671 0.9424; 0.4963 0.4159 0.9599; 0.3333 0.5020 0.2055; 0.4815 0.7622 0.1775; 0.3333 0.6968 0.4341; 0.5242 0.9098 0.4305; 0.3162 0.5095 0.6900; 0.4999 0.7501 0.6957; 0.3305 0.6662 0.9406; 0.5007 0.9198 0.9415; 0.6702 0.9996 0.1865; 0.8360 0.2462 0.1885; 0.6720 0.1614 0.4373; 0.8343 0.4131 0.4386; 0.6694 0.9946 0.6890; 0.8323 0.2491 0.6889; 0.6670 0.1670 0.9383; 0.8346 0.4145 0.9388; 0.6708 0.4812 0.1858; 0.8535 0.7615 0.1821; 0.6689 0.6651 0.4566; 0.8351 0.9139 0.4385; 0.6861 0.5081 0.6899; 0.8375 0.7528 0.6930; 0.6678 0.6668 0.9459; 0.8344 0.9190 0.9377"}}, "run_times": ["one phase's search with PET-MAD, and its r²SCAN+rVV10 relaxations in our DFT code (96 atoms): 141 s on 4 vCPUs (AMD EPYC).", "one phase's search with PET-MAD, and its r²SCAN+rVV10 relaxations in our DFT code (96 atoms): 112 s on 8 vCPUs (AMD EPYC).", "r²SCAN+rVV10 relaxations and responses to fields and strains, for 1 phase, in our DFT code (96 atoms): 122 s on one H100.", "the phases relaxed again in r²SCAN, in our DFT code, with steps from PET-MAD (96 atoms): 48 s on 4 vCPUs (AMD EPYC).", "r²SCAN relaxations and responses to fields and strains, for 1 phase, in our DFT code (96 atoms): 82 s on one H100.", "the phases relaxed again in PBEsol, in our DFT code, with steps from PET-MAD (96 atoms): 54 s on 4 vCPUs (AMD EPYC).", "PBEsol relaxations and responses to fields and strains, for 1 phase, in our DFT code (96 atoms): 79 s on one H200.", "the phases relaxed again in LDA, in our DFT code, with steps from PET-MAD (96 atoms): 45 s on 4 vCPUs (AMD EPYC).", "LDA relaxations and responses to fields and strains, for 1 phase, in our DFT code (96 atoms): 58 s on one H200.", "HSE06 relaxations and responses to fields and strains, for 1 phase, in our DFT code (96 atoms): 227 s on one H100."]}